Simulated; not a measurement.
{"formula": "Ca4Mg3Zn", "space_group": "P4/mmm", "property": "Bader charges", "method": {"name": "r²SCAN, with Bader's analysis of the density", "program": "our DFT code", "known_error": "In our tests on over 100 crystals, our DFT code's and VASP's mean charges of an element differed by 0.01 e in the median, and by about 0.3 e at most, in perchlorates, where our DFT code's match a calculation with all the electrons."}, "notes": ["Sites are numbered by element in the order of the structure's list, and are given only where an element's atoms differ by 0.05 e or more.", "A Bader charge is not an oxidation state: in a salt it's usually smaller, and in an alloy it also counts how the atoms share the space.", "Our own script averages the atoms' charges, and gives any maximum of the density on a bond between two like atoms of a non-metal or metalloid to those atoms.", "Electrons between the atoms, as in an electride, count as an atom's unless the density has a maximum there."], "structure": {"cell": {"a": 3.817, "c": 16.18}, "sites": [["Ca", "2g", 0, 0, 0.1303], ["Ca", "2g", 0, 0, 0.3923], ["Mg", "1c", 0.5, 0.5, 0], ["Mg", "2h", 0.5, 0.5, 0.2601], ["Zn", "1d", 0.5, 0.5, 0.5]], "relaxed_in": "r²SCAN", "starting_structure": "a calculated one from the Alexandria database"}, "values": {"mean_charges_e": {"Ca": 1.22, "Mg": -1.11, "Zn": -1.56}, "charges_of_unlike_sites_e": {"Ca1": 1.19, "Ca2": 1.25, "Mg1": -1.18, "Mg2": -1.07}, "mean_basin_volumes_Å3": {"Ca": 17.6, "Mg": 42.2, "Zn": 38.4}}, "ground_state": {"method": "r²SCAN", "program": "our DFT code", "energy_above_hull_meV_per_atom": 26, "magnetic_order": "none"}, "run_times": {"this_property": ["Our DFT code, r²SCAN single point with Bader charges (8 atoms, 507 k-points): 16 s on 4 vCPUs (AMD EPYC)."]}}